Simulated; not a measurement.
{"formula": "Sc3InO", "space_group": "Cm", "property": "magnetic ground state among collinear orders", "method": {"name": "r²SCAN", "program": "dft", "known_error": "On metals with no moment on V to Ni or in an f shell in our tests, it told rightly whether a magnet has a net moment or is an antiferromagnet in 4 of 7, gave moments to 7 of 18 that have no magnetic order, and made weak magnets' moments several times too large. Its competing phases and elements may have used any of our builds. Put on one zero, their energies agreed within 0.13 meV per atom in nine of ten, but about one magnetic run in fifty ended in another state."}, "notes": ["The moments are spins alone, and a site's is that within a sphere whose radius is about 0.4 of its atom's shortest bond.", "A label such as Sc4 counts that element's sites, in the structure's order."], "caution": "Some of these results are doubtful; see the notes after them.", "structure": {"cell": {"a": 10.659, "b": 6.367, "c": 7.697, "beta": 133.25}, "sites": [["Sc", "2a", 0, 0, 0], ["Sc", "2a", 0.4327, 0, 0.338], ["Sc", "4b", 0.163, 0.2535, 0.8235], ["Sc", "4b", 0.2549, 0.2458, 0.5111], ["In", "2a", 0.5039, 0, 0.9971], ["In", "2a", 0.9303, 0, 0.3444], ["O", "2a", 0.1968, 0, 0.0114], ["O", "2a", 0.7102, 0, 0.6702]], "relaxed_in": "r²SCAN", "starting_structure": "a calculated one from the Alexandria database"}, "values": {"magnetic_order": "ferromagnetic", "kind_of_order_is_decided_in_this_method": false, "net_moment_μB_per_formula_unit": 0.32, "magnetisation_T": 0.039, "site_moments_μB": {"Sc4": 0.08}, "spin_polarisation_at_fermi_level_percent": -21, "list_of_orders": [{"order": "spins opposed in all of the Sc4–Sc4 pairs at 5.33 Å", "energy_meV_per_magnetic_atom": -0.1}, {"order": "parallel spins", "energy_meV_per_magnetic_atom": 0}, {"order": "no moments", "energy_meV_per_magnetic_atom": 6.6}]}, "ground_state": {"method": "r²SCAN", "program": "dft", "energy_above_hull_meV_per_atom": 90}, "notes_on_the_results": {"notes": ["By their coarse meshes of k-points, the list's energies can be several meV off.", "The polarisation is averaged over about 0.1 eV, and is negative since it favours the minority spin.", "The crystal lies 90 meV per atom above another structure of this formula, one from OQMD in space group Pm-3m.", "The magnetic order is undecided, since the lowest states are too close to rank with confidence. One of them has opposed spins and no net moment, and the values are for another. DFT often gives a metal weak moments that the real one lacks, so this one's may not be real.", "No state is clearly lower than this one, of those found from nine collinear starts. The list's distances and energies, per magnetic atom, are from rougher runs with fewer k-points, on the structure relaxed from parallel spins. With the full k-points, and relaxed only where that promised a gain, the best other state lies 0.2 meV per magnetic atom lower. That is so slight that parallel spins are shown by convention. Most of the moment lies outside the spheres of the atoms that count as magnetic, so these energies aren't couplings between those atoms' spins. One rougher run, whose opposed spins are slight within the atomic spheres, ended 3.6 meV per magnetic atom above parallel spins, and isn't counted among the other states. The atoms that count as magnetic here are 1/3 of the Sc."]}}